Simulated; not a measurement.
{"step": "SiH3N(CH3)2* → N(CH3)2* + SiH3*", "covered_by": "F*, 8 in the cell, or 5.1 a nm²", "face": "PtSi(011)", "about": "Part of a network of reactions for the thermal atomic layer deposition of PtSi on itself. The slab was cut from the crystal at rev-vdW-DF2's lattice (a = 5.657, b = 3.626, c = 5.967 Å), and is 8.2 Å thick, with its lowest 50% of atoms held and Si outermost. In rev-vdW-DF2 it had the lowest surface energy of 37 endings of 9 low-index faces that aren't polar, each in its smallest cell, at chemical potentials midway between those of the film's equilibria with its two neighbouring solids. In rev-vdW-DF2's tests of this slab with Cl, CO and an adatom, a finer k-mesh than the energies' moved an energy of adsorption by up to 0.02 eV (1.4%), and more held layers by 0.11 eV (9.7%), where the percentages are of those energies' mean size.", "method": "Plane-wave PAW DFT in our DFT code. rev-vdW-DF2 made the structures and vibrations, from starts that learned potentials proposed, and r²SCAN+rVV10, optB88-vdW and RPBE are single points on those structures. optB88-vdW is close kin to rev-vdW-DF2, so their agreement shows little. RPBE has no dispersion, so it binds large fragments too weakly, to the slab and to each other. A star marks what is adsorbed. Energies are electronic, with no zero-point energy unless they say so. PET-MAD ran with D3 dispersion. The slab is Pt48Si48, with its lowest 48 atoms held, in a cell of 1.58 nm² by 25 Å, with a dipole correction. Its k-mesh is 2×2 shifted for structures and 2×2 shifted for energies, which are extrapolated from a Gaussian smearing of 0.2 eV. Each energy had a search for lower electronic states. rev-vdW-DF2's also tested for a magnet, and the other methods have spin only where it found one. In a bond or a structure the slab's atoms are marked (s) and the layer's (l), and z is from the slab's highest atom under the layer alone. Atoms count as bonded within 1.22 times the sum of their covalent radii plus 0.1 Å, and hollows of different stacking aren't told apart. Wavenumbers are with the slab held still, so by the reduced mass the stretch of a bond to one of its atoms is too low, by up to about half where that atom is much the lighter. The layer is held still too, so the stretch of a heavy atom's bond to one of its light atoms can be several times too low. The layer's copies are spectators, and whatever the equation names is added to them. Every structure has that same count, which stay whole on the slab but are arranged anew, and its energy is taken against the layer alone, as its own search arranged it, which needn't be the lowest way. What is added can squeeze the spectators into the rest of a small cell, which can cost more than on a wide face at this coverage. Only a metal atom that is added, bare or in a complex, may bond to spectators, and not if one of its ligands is their like. Any other bond to one counts as another species, and so as another step. Whether such a layer would form, or last at a process's temperature, isn't tested here. Each reactant and product is at its lowest found, in a cell of its own with the whole layer. But SiH3N(CH3)2* was sought by landing the free molecule, so a lower form may lie behind a barrier. A path may pass through such a form, and the values still count from the given one.", "the_layer_alone_in_rev-vdW-DF2": {"copies_by_their_bonds": {"F to 1 Si": 8}}, "search": "The learned potential PET-MAD began 18 scans and 40 guesses with the bonds half made, tried tops in 96 further arrangements of the spectators, and refined the lowest. DFT tried 3 of its lowest paths, and a lower one may exist. Moves between sites, of the spectators too, are taken to be faster than the step.", "known_errors": ["Against 15 barriers of small molecules on Ru, Rh, Ir and NiAl, derived from measurements (three are those of functionals that match molecular beams, one of them RPBE), the mean absolute error was 0.41 eV (46% of the mean size) in rev-vdW-DF2, 0.50 (55%) in r²SCAN+rVV10, 0.35 (39%) in optB88-vdW and 0.16 (18%) in RPBE. On average rev-vdW-DF2 put the 7 from the gas 0.56 eV (77%) too low, the 5 splittings on the surface 0.29 eV (31%) too low and the 3 recombinations 0.28 eV (22%) too high. In rev-vdW-DF2, 29 differences between them of over 0.2 eV (0.87 on average) were 58% off, and 86% had the right sign. So rev-vdW-DF2 missed our pass mark (0.2 eV and 25%, with differences under 50% off and 85% right in sign). RPBE met it. Trends between faces are barely tested. No measured case had a halogen, a precursor or a large ligand, or was on Mo or a silicide.", "That check is of clean faces. Among spectators only two values were checked, water's binding among O on Ru and CO's barrier to burning among O on Rh (with 0.44 of a layer, against the measured 0.5), and the mean absolute error was 0.18 eV (20% of the mean size) in rev-vdW-DF2, 0.33 (37%) in r²SCAN+rVV10, 0.18 (21%) in optB88-vdW and 0.27 (30%) in RPBE. These are too few for a pass.", "A lower arrangement may exist. A fragment that is no step's reactant has seldom had such a start.", "Of 161 random states and tops on covered faces, a search twice as long from another seed found one lower by over 0.1 eV for 29 (18%), by 1.12 eV at most, and only a higher one for 25. It found one for 1 of the 2 that had none.", "In 14 random cases with no spin in the narrower cells, VASP's r²SCAN+rVV10 gave the saddles' heights over their two ends within 0.008 eV of this program's on average (1.0% of their mean size), and 0.04 eV at worst."], "outcome": "The top is a saddle that was converged on DFT's forces, with a negative curvature along its mode. DFT relaxations from its two sides gave the structures before and after it. Those could stop at 0.05 eV/Å, so either may be a shelf and no true minimum.", "top_above_the_reactants_eV": {"covered": {"rev-vdW-DF2": 0.89, "r²SCAN+rVV10": 0.89, "optB88-vdW": 0.84, "RPBE": 1.51, "range": "0.67 eV, 65% of their mean size (0.05 eV without RPBE)"}, "clean": {"rev-vdW-DF2": 0.46, "r²SCAN+rVV10": 0.49, "optB88-vdW": 0.52, "RPBE": 0.53}}, "top_above_the_free_molecule_eV": {"covered": {"rev-vdW-DF2": 0.19, "r²SCAN+rVV10": 0.1, "optB88-vdW": 0.06, "RPBE": 1.6, "range": "1.54 eV, 316% of their mean size (0.13 eV without RPBE)", "signs": "agree"}, "clean": {"rev-vdW-DF2": -0.93, "r²SCAN+rVV10": -1.14, "optB88-vdW": -0.91, "RPBE": 0.22}}, "rise_of_the_top_from_the_clean_face_eV": {"rev-vdW-DF2": 1.12, "r²SCAN+rVV10": 1.24, "optB88-vdW": 0.97, "RPBE": 1.39, "range": "0.42 eV, 36% of their mean size (0.27 eV without RPBE)", "signs": "agree"}, "rates": {"about": "By transition-state theory, at kT/h over the highest in free energy of the top and the two sides, with no tunnelling, diffusion or count of equivalent paths. Where two fragments meet, a constant is per site, and is to be multiplied by both coverages. The adsorbate's atoms vibrate harmonically on a rigid slab, with imaginary modes and those under 50 cm⁻¹ raised to that, which understates the entropy of what is loosely bound. They leave out the layer's own vibrations and the entropy of its arrangements. The products apart have no energy here, so no rise to them is counted.", "°C": [200, 300, 400], "forward": {"rev-vdW-DF2_zero_point_change_to_the_top_eV": 0.03, "rev-vdW-DF2_prefactor_over_the_top_at_300_°C_per_s": "3.6e+11", "log10_rate_constant_per_s": {"rev-vdW-DF2": [1.7, 3.4, 4.6], "r²SCAN+rVV10": [1.8, 3.5, 4.7], "optB88-vdW": [2.3, 3.9, 5.1], "RPBE": [-4.8, -1.9, 0.1], "range": [7.1, 5.8, 5.0], "range_without_RPBE": [0.6, 0.5, 0.5]}}, "from_the_gas": {"about": "Of an ideal gas that is trapped at every collision, and then either leaves or takes this step, on 15 sites a nm². It assumes a free way to where the path begins, which may be a ready hole in the layer, so the real chance may be orders of magnitude lower.", "collisions_per_site_and_s_at_10_Pa": [9300.0, 8500.0, 7800.0], "log10_chance_per_collision_if_the_way_in_is_free": {"rev-vdW-DF2": [-8.9, -8.3, -7.9], "r²SCAN+rVV10": [-7.9, -7.5, -7.2], "optB88-vdW": [-7.5, -7.1, -6.9], "RPBE": [-23.9, -20.7, -18.4], "range": [16.4, 13.6, 11.5], "range_without_RPBE": [1.4, 1.2, 1.0]}}}, "in_rev-vdW-DF2": {"apart": {"SiH3N(CH3)2*": "H to 1 Pt", "SiH3*": "Si to 1 Pt"}, "along_the_path": {"before": {"eV_against_the_top_on_the_structures_mesh": -0.69, "parting_N5–Si10_Å": 1.87, "bonded": "N to 1 Si"}, "top": {"eV_against_the_top_on_the_structures_mesh": 0.0, "parting_N5–Si10_Å": 2.19, "bonded": "N to 1 Si; Si to 1 Pt"}, "after": {"eV_against_the_top_on_the_structures_mesh": -0.39, "parting_N5–Si10_Å": 3.22, "bonded": "N to 1 Si; Si to 1 Pt"}}, "at_the_top": {"bonds_to_the_slab_Å": {"N5–Si(s)": [1.81], "Si10–Pt(s)": [2.7]}, "own_bonds_Å": {"C1–N5": 1.48, "N5–C6": 1.49, "N5–Si10": 2.19, "Si10–H11": 1.5, "Si10–H12": 1.5, "Si10–H13": 1.49}, "bader_charge_e": -0.12, "bader_charges_e": {"C1": 0.28, "N5": -1.45, "C6": 0.28, "Si10": 2.41}, "work_function_eV": {"the_layer_alone": 6.17, "with_it": 5.41}, "wavenumbers_cm-1": "179i 82 102 114 209 219 244 254 271 302 316 391 510 591 698 817 877 950 997 1056 1073 1095 1136 1208 1387 1412 1419 1432 1439 1454 2086 2117 2171 2940 2942 3010 3015 3042 3053", "to_the_nearest_spectators_Å": ["H4–F(l) 2.44", "H3–F(l) 2.50", "Si10–F(l) 3.22"], "structure_Å": "C1 0.00 0.00 2.40; H2 -0.08 0.46 3.40; H3 -0.88 0.28 1.80; H4 0.03 -1.09 2.50; N5 1.25 0.49 1.76; C6 2.42 0.02 2.54; H7 3.35 0.43 2.13; H8 2.47 -1.08 2.51; H9 2.31 0.35 3.58; Si10 1.10 2.67 1.84; H11 1.83 2.46 3.13; H12 1.39 4.12 1.61; H13 -0.38 2.57 1.97; Si(s) 1.46 0.19 -0.02; Pt(s) 1.68 2.51 -0.79; F(l) 0.54 -3.29 1.57; F(l) -2.97 -1.06 1.55; F(l) 4.30 2.64 1.56"}}, "notes": ["The two faces' tops are bound in unlike ways, so their difference includes a change of path."], "doubts": ["The barrier to getting through the layer from the gas has no estimate here, and may be what limits this step."], "notes_on_the_results": {"doubts": ["The top, with the layer, moves an atom of the slab by about 0.77 Å, so it doesn't simply lie on the face as that was cut."]}, "run_times": ["a search for a fragment's layers with the learned potential PET-MAD (120 atoms): 4,439 s on 16 vCPUs (AMD EPYC).", "anneals by molecular dynamics, and relaxations with a learned potential, and not DFT (104 atoms): 102 s on one shared H100.", "relaxations with a learned potential, and not DFT (104 atoms): 1 s on one shared H100.", "rev-vdW-DF2 relaxation of a slab in our DFT code, 3 runs (104 atoms): 69 to 128 s each on 16 vCPUs (AMD EPYC).", "rev-vdW-DF2 single point on a slab in our DFT code, with a search for lower electronic states, 3 runs (104 to 117 atoms): 52 to 961 s each on 16 vCPUs (AMD EPYC, Intel Xeon).", "a search for a fragment's poses with the learned potential PET-MAD (109 atoms): 1,189 s on 16 vCPUs (Intel Xeon).", "a search for a step's saddles with the learned potential PET-MAD, 2 runs (109 to 117 atoms): 1,421 to 2,600 s each on 16 vCPUs (AMD EPYC, Intel Xeon).", "a search for a fragment's poses among spectators with the learned potential PET-MAD (117 atoms): 364 s on 16 vCPUs (AMD EPYC).", "rev-vdW-DF2 search for a saddle and its ends in our DFT code, with the learned potential PET-MAD choosing the steps (117 atoms): 1,296 s on 16 vCPUs (Intel Xeon).", "r²SCAN+rVV10 single point on a slab in our DFT code, with a search for lower electronic states, 2 runs (104 to 117 atoms): 228 to 389 s each on 16 vCPUs (AMD EPYC, Intel Xeon).", "optB88-vdW single point on a slab in our DFT code, with a search for lower electronic states, 2 runs (104 to 117 atoms): 65 to 178 s each on 16 vCPUs (AMD EPYC, Intel Xeon).", "RPBE single point on a slab in our DFT code, with a search for lower electronic states, 2 runs (104 to 117 atoms): 36 to 66 s each on 16 vCPUs (AMD EPYC, Intel Xeon).", "rev-vdW-DF2 force constants of an adsorbate by finite differences in our DFT code, 3 runs (117 atoms): 764 to 1,334 s each on 16 vCPUs (Intel Xeon)."]}